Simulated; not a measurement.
{"formula": "Sr4Ta2O9", "space_group": "P6_3/m", "property": "Seebeck coefficient against doping and temperature", "of": {"carriers": "electrons"}, "method": {"name": "Boltzmann equation at a constant relaxation time, on r²SCAN's bands with spin–orbit coupling", "program": "The DFT code and BoltzTraP2 26.3.1", "known_error": "In our only tests with gaps over 1 eV in r²SCAN, on three oxides and TiCoSb, whose gaps reach 2.2 eV, it fell short of all 14 measured coefficients, typically by a third. Our checks add no k-points between the lines that a note describes, so a value can occasionally be off by several times what they show, above all where many bands cross near an edge, as in a supercell."}, "notes": ["Each mass is that of one parabolic band with as many electrons and the same conductivity or Seebeck coefficient.", "The values without an axis are for grains of all orientations side by side.", "While one sign of carrier conducts, the coefficient depends on how the relaxation time changes with energy, and not on its length. The second set of values has scattering in proportion to the density of states, which in doped crystals missed measurements by more, nearly always falling short, and sometimes had the wrong sign.", "The highest power factor is sought among the dopings of 10¹⁷ to 10²¹ per cm³ that give the coefficient the carriers' own sign, and leave the Fermi level within 0.5 eV of the gap.", "Doping only moves the Fermi level in the static crystal's bands, which is crude at 10²¹ per cm³. Phonon drag and polarons are left out, and whether the crystal can be so doped or so heated isn't calculated.", "The remaining notes are on the crystal's structure and ground state.", "In a wide-gap oxide of Ti, V, Nb, Ta, Mo or W, the gap in r²SCAN is typically 0 to 15% below the measured edge of absorption, by our tests."], "structure": {"cell": {"a": 5.885, "c": 15.69}, "sites": [["Sr", "2a", 0, 0, 0.25], ["Sr", "2b", 0, 0, 0], ["Sr", "4f", "1/3", "2/3", 0.1375], ["Ta", "4f", "1/3", "2/3", 0.6548], ["O", "6h", 0.4495, 0.04, 0.25], ["O", "12i", 0.0823, 0.3506, 0.6029]], "relaxed_in": "r²SCAN", "starting_structure": "a calculated one from the Alexandria database"}, "values": {"net_doping_per_cm3": [1e+18, 1e+19, 1e+20, 1e+21], "seebeck_coefficient_microvolt_per_K": {"300 K": [-513, -317, -142, -48], "600 K": [-630, -433, -242, -92], "900 K": [-697, -499, -304, -126]}, "seebeck_coefficient_with_scattering_by_density_of_states_microvolt_per_K": {"300 K": [-449, -253, -75, 45], "600 K": [-553, -355, -162, -2], "900 K": [-626, -428, -232, -62]}, "seebeck_coefficient_by_axis_microvolt_per_K": {"a": {"300 K": [-516, -320, -146, -50], "600 K": [-634, -437, -247, -93], "900 K": [-699, -501, -305, -125]}, "c": {"300 K": [null, null, null, null], "600 K": [null, null, null, null], "900 K": [null, null, null, null]}}, "conductivity_over_relaxation_time_1e18_per_ohm_m_s": {"300 K": [0.019, 0.19, 1.6, 6.7], "600 K": [0.01, 0.1, 0.93, 5.2], "900 K": [0.006, 0.059, 0.57, 3.9]}, "conductivity_over_relaxation_time_by_axis_1e18_per_ohm_m_s": {"a": {"300 K": [0.023, 0.22, 1.9, 8.7], "600 K": [0.013, 0.12, 1.1, 6.6], "900 K": [0.0073, 0.073, 0.7, 4.9]}, "c": {"300 K": [null, null, null, null], "600 K": [null, null, null, null], "900 K": [null, null, null, null]}}, "fermi_level_above_the_conduction_band_bottom_eV": {"300 K": [-0.09, -0.03, 0.05, 0.17], "600 K": [-0.26, -0.14, -0.02, 0.13], "900 K": [-0.47, -0.29, -0.11, 0.09]}, "conductivity_mass_in_electron_masses": {"300 K": [1.5, 1.5, 1.7, 4.2], "600 K": [2.7, 2.7, 3.0, 5.4], "900 K": [4.7, 4.7, 5.0, 7.2]}, "seebeck_mass_in_electron_masses": {"300 K": [1.2, 1.2, 1.2, 1.6], "600 K": [1.4, 1.4, 1.5, 1.6], "900 K": [1.6, 1.6, 1.6, 1.6]}, "highest_power_factor_over_relaxation_time_1e10_W_per_m_K2_s": {"300 K": 3.3, "600 K": 6.3, "900 K": 7.3}, "doping_at_that_power_factor_per_cm3": {"300 K": 8e+19, "600 K": 3e+20, "900 K": 4e+20}, "seebeck_coefficient_at_that_power_factor_microvolt_per_K": {"300 K": -157, "600 K": -172, "900 K": -187}, "gap_of_these_bands_eV": 4.85}, "ground_state": {"method": "r²SCAN", "program": "dft", "energy_above_hull_meV_per_atom": 7, "magnetic_order": "none"}, "notes_on_the_results": {"notes": ["The bands have a gap of 4.85 eV, against a gap of 4.88 eV without spin–orbit coupling.", "The sums count the calculated bands' states within 1.2 eV of the band edges, with BoltzTraP2's limit on the Fermi function's argument (fd._FD_XMAX) set to 60. For the second set, our script finds the mean squared velocity at each energy in bins of 0.005 meV, on up to eight randomly shifted k-meshes.", "BoltzTraP2 interpolated the bands from 70 k-points that symmetry leaves distinct, and misses further points near the edges by about 2 meV. The crystal's lattice planes lie up to 15.7 Å apart, so each k-point near a band edge was put on a line of 12 across the zone, at right angles to those planes. As a check, the sums were repeated with lines of half as many, and with a Fourier series that is smoother from one line to the next, each time with other random shifts. That changes the given tables of Seebeck coefficients and conductivities by 5% or less, with a coefficient's size taken as at least 86 μV/K and at most 500. Any that it changes by over 5%, or doesn't give, is null, as is an axis's coefficient wherever its conductivity is. So is any mass or power factor that rests on one, or itself changes by over 10%, or whose best doping isn't settled.", "The remaining notes are on the crystal's structure and ground state.", "The crystal lies 7 meV per atom above another structure of this formula, one from Alexandria in space group P2_1/c."]}, "run_times": {"this_property": ["r²SCAN+SOC single point with band energies, 2 runs (30 atoms, 32 k-points): 25 s (bands at 18 k-points) and 70 s (bands at 43 k-points) on 16 vCPUs (AMD EPYC).", "r²SCAN+SOC single point with band energies (30 atoms, 32 k-points, bands at 55 k-points): 2.1 min on 16 vCPUs (Intel Xeon).", "BoltzTraP2, band interpolation and Boltzmann transport, 3 runs (30 atoms, 33 bands): from 18 s to 25 s (both of those: 70 irreducible k-points) on 4 vCPUs (AMD EPYC), summing to 66 s.", "Together these used 64 vCPU-minutes."]}}